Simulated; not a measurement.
{"material": "amorphous LuScO₃ on GaN", "family": "amorphous insulators on GaN and silicon carbide", "design": {"channel": "GaN", "host": "Lu", "guest": "Sc", "share": 0.5, "nitrogen": 0}, "what": "one periodic stack of amorphous LuScO₃ and GaN(0001), with two interfaces", "formula": "Ga120Lu22Sc22H18N120O75", "method": "Quenched from the melt with the learned potential PET-MAD, and partly relaxed in r²SCAN with the channel's inner planes held. The barriers use this stack's line-up, HSE06 edges for the channel, and dielectric-dependent PBE0 edges for the vibrating glass. The channel is two mirrored halves, whose backs are capped with hydrogen and face each other across a gap.", "check_against_measurements": {"summary": "Barriers for holes were compared with 18 photoemission values from three groups, mostly of simple oxides on GaN. A change of insulator within one group's values was 0.63 eV off, against 1.03 eV for predicting no change, but among the metal oxides alone it was hardly better than predicting no change. Barriers for electrons failed the same check (1.6 eV off, no better than no change), and oxynitrides, the interface's own dipole and the other properties are unchecked.", "properties": {"barrier for holes": {"bar": "missed, with an error in a change of 0.63 eV, where 0.5 was allowed and predicting no change gives 1.03", "least_change_taken_as_resolved": "0.65 eV"}}, "failed": {"barrier for electrons": "an error in a change of 1.63 eV, against a bar of 0.50 and 1.60 for predicting no change"}}, "caveats": ["The hybrid's gaps of these glasses can miss those of real films by about 2 eV either way. Silica's is 9.9 eV against a measured 8.9 (Afanas'ev and Stesmans, 2000), and MgO's barriers on GaN are 2.3 eV for holes and 0.1 for electrons, against a measured 1.2 and 2.8 (Supardan and colleagues, 2019)."], "caution": "Some of these results are doubtful; see the notes after them.", "quench_ps": 14.1, "barriers_ev": {"electrons": 1.494, "holes": 1.16}, "r2scan_gap_at_one_k_point_ev": 2.424, "largest_force_left_ev_angstrom": 0.166, "structure_from_learned_potential": {"lattice_angstrom": [[9.567, 5.524, 0.0], [-9.567, 5.524, 0.0], [0.0, 0.0, 44.897]], "sites_fractional": [["Ga", 0.9936, 0.4909, 0.6245], ["Ga", 0.1613, 0.8226, 0.6235], ["Ga", 0.9946, 0.9923, 0.6245], ["Ga", 0.1576, 0.3232, 0.624], ["Ga", 0.3282, 0.6583, 0.6249], ["Ga", 0.3284, 0.1582, 0.6238], ["Ga", 0.4952, 0.4908, 0.6248], ["Ga", 0.658, 0.8236, 0.6253], ["Ga", 0.4928, 0.9899, 0.625], ["Ga", 0.6604, 0.3255, 0.6249], ["Ga", 0.827, 0.6593, 0.626], ["Ga", 0.8256, 0.1581, 0.6243], ["N", 0.1616, 0.6563, 0.6103], ["N", 0.3282, 0.9911, 0.6102], ["N", 0.1613, 0.1587, 0.6103], ["N", 0.3283, 0.4917, 0.6111], ["N", 0.494, 0.8245, 0.6104], ["N", 0.4952, 0.326, 0.6103], ["N", 0.6607, 0.6593, 0.6109], ["N", 0.8264, 0.991, 0.6112], ["N", 0.6597, 0.1589, 0.6106], ["N", 0.8278, 0.4932, 0.6111], ["N", 0.9939, 0.8248, 0.6108], ["N", 0.9917, 0.3247, 0.61], ["Ga", 0.1663, 0.6652, 0.5669], ["Ga", 0.3332, 0.999, 0.5669], ["Ga", 0.1661, 0.1657, 0.5669], ["Ga", 0.3331, 0.4993, 0.5673], ["Ga", 0.4995, 0.8323, 0.5671], ["Ga", 0.4997, 0.3327, 0.5669], ["Ga", 0.6662, 0.6659, 0.5673], ["Ga", 0.8324, 0.9988, 0.5673], ["Ga", 0.6658, 0.1658, 0.5671], ["Ga", 0.8327, 0.4994, 0.5674], ["Ga", 0.999, 0.8321, 0.5672], ["Ga", 0.999, 0.3325, 0.5668], ["N", 0.0, 0.5, 0.5528], ["N", 0.1667, 0.8333, 0.5528], ["N", 0.0, 0.0, 0.5528], ["N", 0.1667, 0.3333, 0.5528], ["N", 0.3333, 0.6667, 0.5528], ["N", 0.3333, 0.1667, 0.5528], ["N", 0.5, 0.5, 0.5528], ["N", 0.6667, 0.8333, 0.5528], ["N", 0.5, 0.0, 0.5528], ["N", 0.6667, 0.3333, 0.5528], ["N", 0.8333, 0.6667, 0.5528], ["N", 0.8333, 0.1667, 0.5528], ["Ga", 0.0, 0.5, 0.5092], ["Ga", 0.1667, 0.8333, 0.5092], ["Ga", 0.0, 0.0, 0.5092], ["Ga", 0.1667, 0.3333, 0.5092], ["Ga", 0.3333, 0.6667, 0.5092], ["Ga", 0.3333, 0.1667, 0.5092], ["Ga", 0.5, 0.5, 0.5092], ["Ga", 0.6667, 0.8333, 0.5092], ["Ga", 0.5, 0.0, 0.5092], ["Ga", 0.6667, 0.3333, 0.5092], ["Ga", 0.8333, 0.6667, 0.5092], ["Ga", 0.8333, 0.1667, 0.5092], ["N", 0.1667, 0.6667, 0.495], ["N", 0.3333, 1.0, 0.495], ["N", 0.1667, 0.1667, 0.495], ["N", 0.3333, 0.5, 0.495], ["N", 0.5, 0.8333, 0.495], ["N", 0.5, 0.3333, 0.495], ["N", 0.6667, 0.6667, 0.495], ["N", 0.8333, 1.0, 0.495], ["N", 0.6667, 0.1667, 0.495], ["N", 0.8333, 0.5, 0.495], ["N", 0.0, 0.8333, 0.495], ["N", 1.0, 0.3333, 0.495], ["Ga", 0.1667, 0.6667, 0.4514], ["Ga", 0.3333, 1.0, 0.4514], ["Ga", 0.1667, 0.1667, 0.4514], ["Ga", 0.3333, 0.5, 0.4514], ["Ga", 0.5, 0.8333, 0.4514], ["Ga", 0.5, 0.3333, 0.4514], ["Ga", 0.6667, 0.6667, 0.4514], ["Ga", 0.8333, 1.0, 0.4514], ["Ga", 0.6667, 0.1667, 0.4514], ["Ga", 0.8333, 0.5, 0.4514], ["Ga", 0.0, 0.8333, 0.4514], ["Ga", 1.0, 0.3333, 0.4514], ["N", 0.0, 0.5, 0.4371], ["N", 0.1667, 0.8333, 0.4371], ["N", 0.0, 0.0, 0.4371], ["N", 0.1667, 0.3333, 0.4371], ["N", 0.3333, 0.6667, 0.4371], ["N", 0.3333, 0.1667, 0.4371], ["N", 0.5, 0.5, 0.4371], ["N", 0.6667, 0.8333, 0.4371], ["N", 0.5, 0.0, 0.4371], ["N", 0.6667, 0.3333, 0.4371], ["N", 0.8333, 0.6667, 0.4371], ["N", 0.8333, 0.1667, 0.4371], ["Ga", 0.0, 0.5, 0.3935], ["Ga", 0.1667, 0.8333, 0.3935], ["Ga", 0.0, 0.0, 0.3935], ["Ga", 0.1667, 0.3333, 0.3935], ["Ga", 0.3333, 0.6667, 0.3935], ["Ga", 0.3333, 0.1667, 0.3935], ["Ga", 0.5, 0.5, 0.3935], ["Ga", 0.6667, 0.8333, 0.3935], ["Ga", 0.5, 0.0, 0.3935], ["Ga", 0.6667, 0.3333, 0.3935], ["Ga", 0.8333, 0.6667, 0.3935], ["Ga", 0.8333, 0.1667, 0.3935], ["N", 0.1667, 0.6667, 0.3793], ["N", 0.3333, 1.0, 0.3793], ["N", 0.1667, 0.1667, 0.3793], ["N", 0.3333, 0.5, 0.3793], ["N", 0.5, 0.8333, 0.3793], ["N", 0.5, 0.3333, 0.3793], ["N", 0.6667, 0.6667, 0.3793], ["N", 0.8333, 1.0, 0.3793], ["N", 0.6667, 0.1667, 0.3793], ["N", 0.8333, 0.5, 0.3793], ["N", 0.0, 0.8333, 0.3793], ["N", 1.0, 0.3333, 0.3793], ["H", 0.3333, 1.0, 0.3566], ["H", 0.1667, 0.1667, 0.3566], ["H", 0.3333, 0.5, 0.3566], ["H", 0.5, 0.8333, 0.3566], ["H", 0.6667, 0.6667, 0.3566], ["H", 0.6667, 0.1667, 0.3566], ["H", 0.8333, 0.5, 0.3566], ["H", 0.0, 0.8333, 0.3566], ["H", 1.0, 0.3333, 0.3566], ["Ga", 0.0053, 0.5129, 0.0003], ["Ga", 0.1739, 0.8452, 0.0016], ["Ga", 0.0067, 0.0108, 0.9988], ["Ga", 0.1717, 0.3438, 0.9978], ["Ga", 0.3385, 0.6775, 0.0004], ["Ga", 0.3405, 0.178, 0.0002], ["Ga", 0.5051, 0.5119, 0.0006], ["Ga", 0.673, 0.8442, 0.0001], ["Ga", 0.5122, 0.0141, 0.0002], ["Ga", 0.6755, 0.3415, 0.0005], ["Ga", 0.8315, 0.6724, 0.0028], ["Ga", 0.8414, 0.1786, 0.998], ["N", 0.172, 0.6766, 0.0148], ["N", 0.3423, 0.0115, 0.0142], ["N", 0.1724, 0.1778, 0.0137], ["N", 0.3361, 0.5082, 0.0135], ["N", 0.5058, 0.8435, 0.0142], ["N", 0.5085, 0.3451, 0.014], ["N", 0.6677, 0.6763, 0.0157], ["N", 0.8404, 0.0119, 0.0136], ["N", 0.6767, 0.1761, 0.0146], ["N", 0.8381, 0.5078, 0.0152], ["N", 0.0038, 0.8421, 0.0138], ["N", 0.0061, 0.3441, 0.013], ["Ga", 0.1673, 0.6675, 0.0581], ["Ga", 0.335, 0.0018, 0.0579], ["Ga", 0.1673, 0.1683, 0.0573], ["Ga", 0.3332, 0.5004, 0.0575], ["Ga", 0.501, 0.8346, 0.0577], ["Ga", 0.5013, 0.3349, 0.0577], ["Ga", 0.6662, 0.6677, 0.0586], ["Ga", 0.8345, 0.0019, 0.0573], ["Ga", 0.6684, 0.1677, 0.0579], ["Ga", 0.8339, 0.5004, 0.0583], ["Ga", 0.0007, 0.8351, 0.0578], ["Ga", 0.0008, 0.3342, 0.0571], ["N", 0.0, 0.5, 0.0721], ["N", 0.1667, 0.8333, 0.0721], ["N", 0.0, 0.0, 0.0721], ["N", 0.1667, 0.3333, 0.0721], ["N", 0.3333, 0.6667, 0.0721], ["N", 0.3333, 0.1667, 0.0721], ["N", 0.5, 0.5, 0.0721], ["N", 0.6667, 0.8333, 0.0721], ["N", 0.5, 0.0, 0.0721], ["N", 0.6667, 0.3333, 0.0721], ["N", 0.8333, 0.6667, 0.0721], ["N", 0.8333, 0.1667, 0.0721], ["Ga", 0.0, 0.5, 0.1157], ["Ga", 0.1667, 0.8333, 0.1157], ["Ga", 0.0, 0.0, 0.1157], ["Ga", 0.1667, 0.3333, 0.1157], ["Ga", 0.3333, 0.6667, 0.1157], ["Ga", 0.3333, 0.1667, 0.1157], ["Ga", 0.5, 0.5, 0.1157], ["Ga", 0.6667, 0.8333, 0.1157], ["Ga", 0.5, 0.0, 0.1157], ["Ga", 0.6667, 0.3333, 0.1157], ["Ga", 0.8333, 0.6667, 0.1157], ["Ga", 0.8333, 0.1667, 0.1157], ["N", 0.1667, 0.6667, 0.13], ["N", 0.3333, 1.0, 0.13], ["N", 0.1667, 0.1667, 0.13], ["N", 0.3333, 0.5, 0.13], ["N", 0.5, 0.8333, 0.13], ["N", 0.5, 0.3333, 0.13], ["N", 0.6667, 0.6667, 0.13], ["N", 0.8333, 1.0, 0.13], ["N", 0.6667, 0.1667, 0.13], ["N", 0.8333, 0.5, 0.13], ["N", 0.0, 0.8333, 0.13], ["N", 1.0, 0.3333, 0.13], ["Ga", 0.1667, 0.6667, 0.1735], ["Ga", 0.3333, 1.0, 0.1735], ["Ga", 0.1667, 0.1667, 0.1735], ["Ga", 0.3333, 0.5, 0.1735], ["Ga", 0.5, 0.8333, 0.1735], ["Ga", 0.5, 0.3333, 0.1735], ["Ga", 0.6667, 0.6667, 0.1735], ["Ga", 0.8333, 1.0, 0.1735], ["Ga", 0.6667, 0.1667, 0.1735], ["Ga", 0.8333, 0.5, 0.1735], ["Ga", 0.0, 0.8333, 0.1735], ["Ga", 1.0, 0.3333, 0.1735], ["N", 0.0, 0.5, 0.1878], ["N", 0.1667, 0.8333, 0.1878], ["N", 0.0, 0.0, 0.1878], ["N", 0.1667, 0.3333, 0.1878], ["N", 0.3333, 0.6667, 0.1878], ["N", 0.3333, 0.1667, 0.1878], ["N", 0.5, 0.5, 0.1878], ["N", 0.6667, 0.8333, 0.1878], ["N", 0.5, 0.0, 0.1878], ["N", 0.6667, 0.3333, 0.1878], ["N", 0.8333, 0.6667, 0.1878], ["N", 0.8333, 0.1667, 0.1878], ["Ga", 0.0, 0.5, 0.2314], ["Ga", 0.1667, 0.8333, 0.2314], ["Ga", 0.0, 0.0, 0.2314], ["Ga", 0.1667, 0.3333, 0.2314], ["Ga", 0.3333, 0.6667, 0.2314], ["Ga", 0.3333, 0.1667, 0.2314], ["Ga", 0.5, 0.5, 0.2314], ["Ga", 0.6667, 0.8333, 0.2314], ["Ga", 0.5, 0.0, 0.2314], ["Ga", 0.6667, 0.3333, 0.2314], ["Ga", 0.8333, 0.6667, 0.2314], ["Ga", 0.8333, 0.1667, 0.2314], ["N", 0.1667, 0.6667, 0.2456], ["N", 0.3333, 1.0, 0.2456], ["N", 0.1667, 0.1667, 0.2456], ["N", 0.3333, 0.5, 0.2456], ["N", 0.5, 0.8333, 0.2456], ["N", 0.5, 0.3333, 0.2456], ["N", 0.6667, 0.6667, 0.2456], ["N", 0.8333, 1.0, 0.2456], ["N", 0.6667, 0.1667, 0.2456], ["N", 0.8333, 0.5, 0.2456], ["N", 0.0, 0.8333, 0.2456], ["N", 1.0, 0.3333, 0.2456], ["H", 0.3333, 1.0, 0.2684], ["H", 0.1667, 0.1667, 0.2684], ["H", 0.3333, 0.5, 0.2684], ["H", 0.5, 0.8333, 0.2684], ["H", 0.6667, 0.6667, 0.2684], ["H", 0.6667, 0.1667, 0.2684], ["H", 0.8333, 0.5, 0.2684], ["H", 0.0, 0.8333, 0.2684], ["H", 1.0, 0.3333, 0.2684], ["O", 0.8314, 0.0175, 0.7751], ["Lu", 0.8995, 0.8763, 0.7598], ["Sc", 0.839, 0.5025, 0.8746], ["O", 0.9911, 0.9816, 0.6659], ["O", 0.9499, 0.1542, 0.7206], ["O", 0.1923, 0.2779, 0.7776], ["O", 0.4164, 0.4611, 0.8413], ["O", 0.038, 0.353, 0.8369], ["O", 0.6944, 0.8531, 0.9594], ["O", 0.0047, 0.6384, 0.7175], ["O", 0.5005, 0.1609, 0.7194], ["Sc", 0.3875, 0.0593, 0.8737], ["O", 0.1759, 0.5084, 0.9011], ["Sc", 0.2211, 0.1414, 0.7525], ["O", 0.9469, 0.3002, 0.779], ["O", 0.1077, 0.5844, 0.7806], ["O", 0.3657, 0.3797, 0.9055], ["O", 0.63, 0.8167, 0.8473], ["O", 0.6831, 0.5355, 0.9032], ["Sc", 0.6839, 0.6963, 0.9348], ["Lu", 0.8272, 0.9771, 0.6921], ["O", 0.3966, 0.1792, 0.7732], ["O", 0.0217, 0.0369, 0.9582], ["O", 0.9876, 0.4836, 0.6663], ["Lu", 0.2312, 0.4378, 0.8595], ["Sc", 0.1572, 0.6552, 0.6907], ["O", 0.1552, 0.807, 0.6646], ["Sc", 0.0822, 0.0451, 0.8701], ["O", 0.7044, 0.0465, 0.9006], ["Sc", 0.7398, 0.5785, 0.8009], ["O", 0.3615, 0.867, 0.8982], ["O", 0.9959, 0.6187, 0.838], ["O", 0.3527, 0.2076, 0.9599], ["Sc", 0.5933, 0.3199, 0.7568], ["O", 0.8078, 0.2985, 0.716], ["O", 0.7979, 0.6356, 0.6666], ["Lu", 0.309, 0.4568, 0.6915], ["Sc", 0.6795, 0.1907, 0.9298], ["O", 0.7134, 0.7485, 0.7891], ["O", 0.6468, 0.31, 0.6665], ["O", 0.8502, 0.8404, 0.9092], ["O", 0.012, 0.1587, 0.897], ["O", 0.9387, 0.7176, 0.7795], ["O", 0.2602, 0.861, 0.7838], ["Lu", 0.0771, 0.8532, 0.8157], ["O", 0.0089, 0.5382, 0.9589], ["O", 0.79, 0.3382, 0.8466], ["O", 0.2873, 0.6496, 0.8431], ["O", 0.5426, 0.7084, 0.904], ["Sc", 0.8025, 0.1573, 0.7504], ["O", 0.8532, 0.1992, 0.9555], ["Lu", 0.8227, 0.4887, 0.6946], ["O", 0.168, 0.2006, 0.8405], ["Sc", 0.0179, 0.3979, 0.9332], ["Sc", 0.3573, 0.8704, 0.9423], ["O", 0.4801, 0.6403, 0.7155], ["O", 0.2316, 0.0769, 0.8979], ["O", 0.5002, 0.9739, 0.6657], ["Sc", 0.9802, 0.3076, 0.6908], ["O", 0.1738, 0.3659, 0.9554], ["O", 0.8107, 0.6614, 0.9622], ["Lu", 0.5285, 0.6439, 0.7621], ["Sc", 0.102, 0.7372, 0.7538], ["Lu", 0.361, 0.3057, 0.8087], ["O", 0.3256, 0.1445, 0.6648], ["Sc", 0.3095, 0.7089, 0.8004], ["O", 0.5495, 0.4656, 0.7795], ["O", 0.1839, 0.8543, 0.9597], ["O", 0.3355, 0.5597, 0.7815], ["O", 0.6452, 0.8078, 0.6674], ["O", 0.9352, 0.887, 0.8445], ["O", 0.6278, 0.1429, 0.773], ["O", 0.3236, 0.6527, 0.6669], ["O", 0.7141, 0.5541, 0.8458], ["O", 0.3091, 0.2853, 0.7171], ["Lu", 0.5318, 0.3634, 0.9372], ["O", 0.5162, 0.0079, 0.8498], ["Lu", 0.1565, 0.9734, 0.6865], ["Sc", 0.4699, 0.2937, 0.6922], ["O", 0.2095, 0.9131, 0.8527], ["Lu", 0.7488, 0.7438, 0.8681], ["Lu", 0.9918, 0.7109, 0.9401], ["O", 0.6774, 0.3292, 0.9596], ["Lu", 0.8494, 0.0159, 0.9317], ["O", 0.4633, 0.2257, 0.8403], ["Lu", 0.1455, 0.43, 0.7596], ["Lu", 0.6246, 0.1834, 0.8207], ["Sc", 0.6799, 0.9069, 0.8073], ["Lu", 0.0038, 0.1637, 0.8059], ["O", 0.815, 0.1474, 0.666], ["O", 0.6364, 0.4616, 0.7183], ["O", 0.5114, 0.5321, 0.9586], ["Sc", 0.5451, 0.8786, 0.8782], ["O", 0.1366, 0.3193, 0.6644], ["Sc", 0.4785, 0.8153, 0.6937], ["O", 0.8564, 0.3463, 0.9044], ["O", 0.5277, 0.0283, 0.9583], ["O", 0.1138, 0.9442, 0.7328], ["Sc", 0.6507, 0.6423, 0.6927], ["Lu", 0.8663, 0.2115, 0.869], ["Lu", 0.1759, 0.7169, 0.8705], ["O", 0.6318, 0.9882, 0.7188], ["O", 0.5409, 0.2267, 0.9024], ["Lu", 0.5167, 0.3971, 0.871], ["O", 0.0764, 0.0139, 0.7882], ["O", 0.1451, 0.4733, 0.7139], ["Sc", 0.9453, 0.4461, 0.8111], ["O", 0.7891, 0.098, 0.828], ["O", 0.3107, 0.8015, 0.7204], ["O", 0.4866, 0.4725, 0.6667], ["O", 0.3439, 0.6986, 0.9592], ["O", 0.7761, 0.7995, 0.7205], ["Lu", 0.1936, 0.1903, 0.9316], ["Sc", 0.6387, 0.1417, 0.6902], ["Lu", 0.4429, 0.9771, 0.7531], ["O", 0.9969, 0.6531, 0.8974], ["O", 0.7524, 0.4076, 0.7902], ["O", 0.5063, 0.8367, 0.7811], ["Lu", 0.358, 0.5535, 0.929]]}, "structure_after_r2scan": {"lattice_angstrom": [[9.567, 5.524, 0.0], [-9.567, 5.524, 0.0], [0.0, 0.0, 44.897]], "sites_fractional": [["Ga", 0.9936, 0.4903, 0.6249], ["Ga", 0.1613, 0.822, 0.6239], ["Ga", 0.9946, 0.9917, 0.6248], ["Ga", 0.158, 0.323, 0.6242], ["Ga", 0.3283, 0.6578, 0.6254], ["Ga", 0.3282, 0.1571, 0.6241], ["Ga", 0.4949, 0.4899, 0.6252], ["Ga", 0.6582, 0.8226, 0.6257], ["Ga", 0.4931, 0.989, 0.6252], ["Ga", 0.6602, 0.3244, 0.6251], ["Ga", 0.8268, 0.6581, 0.6263], ["Ga", 0.8258, 0.1575, 0.6245], ["N", 0.1617, 0.6558, 0.6106], ["N", 0.3283, 0.9903, 0.6103], ["N", 0.1614, 0.1582, 0.6105], ["N", 0.3286, 0.4915, 0.6112], ["N", 0.4942, 0.8237, 0.6107], ["N", 0.4951, 0.3251, 0.6105], ["N", 0.6607, 0.6584, 0.6111], ["N", 0.8265, 0.9904, 0.6113], ["N", 0.6598, 0.158, 0.6107], ["N", 0.8277, 0.4923, 0.6112], ["N", 0.9939, 0.8241, 0.611], ["N", 0.992, 0.3243, 0.6102], ["Ga", 0.1663, 0.6652, 0.5671], ["Ga", 0.3332, 0.9989, 0.5671], ["Ga", 0.1661, 0.1657, 0.5671], ["Ga", 0.3331, 0.4993, 0.5675], ["Ga", 0.4995, 0.8322, 0.5673], ["Ga", 0.4997, 0.3326, 0.5671], ["Ga", 0.6662, 0.6658, 0.5676], ["Ga", 0.8324, 0.9987, 0.5674], ["Ga", 0.6657, 0.1657, 0.5673], ["Ga", 0.8327, 0.4993, 0.5676], ["Ga", 0.9989, 0.8319, 0.5674], ["Ga", 0.9989, 0.3325, 0.567], ["N", 0.0, 0.5, 0.5528], ["N", 0.1667, 0.8333, 0.5528], ["N", 0.0, 0.0, 0.5528], ["N", 0.1667, 0.3333, 0.5528], ["N", 0.3333, 0.6667, 0.5528], ["N", 0.3333, 0.1667, 0.5528], ["N", 0.5, 0.5, 0.5528], ["N", 0.6667, 0.8333, 0.5528], ["N", 0.5, 0.0, 0.5528], ["N", 0.6667, 0.3333, 0.5528], ["N", 0.8333, 0.6667, 0.5528], ["N", 0.8333, 0.1667, 0.5528], ["Ga", 0.0, 0.5, 0.5092], ["Ga", 0.1667, 0.8333, 0.5092], ["Ga", 0.0, 0.0, 0.5092], ["Ga", 0.1667, 0.3333, 0.5092], ["Ga", 0.3333, 0.6667, 0.5092], ["Ga", 0.3333, 0.1667, 0.5092], ["Ga", 0.5, 0.5, 0.5092], ["Ga", 0.6667, 0.8333, 0.5092], ["Ga", 0.5, 0.0, 0.5092], ["Ga", 0.6667, 0.3333, 0.5092], ["Ga", 0.8333, 0.6667, 0.5092], ["Ga", 0.8333, 0.1667, 0.5092], ["N", 0.1667, 0.6667, 0.495], ["N", 0.3333, 1.0, 0.495], ["N", 0.1667, 0.1667, 0.495], ["N", 0.3333, 0.5, 0.495], ["N", 0.5, 0.8333, 0.495], ["N", 0.5, 0.3333, 0.495], ["N", 0.6667, 0.6667, 0.495], ["N", 0.8333, 1.0, 0.495], ["N", 0.6667, 0.1667, 0.495], ["N", 0.8333, 0.5, 0.495], ["N", 0.0, 0.8333, 0.495], ["N", 1.0, 0.3333, 0.495], ["Ga", 0.1667, 0.6667, 0.4514], ["Ga", 0.3333, 1.0, 0.4514], ["Ga", 0.1667, 0.1667, 0.4514], ["Ga", 0.3333, 0.5, 0.4514], ["Ga", 0.5, 0.8333, 0.4514], ["Ga", 0.5, 0.3333, 0.4514], ["Ga", 0.6667, 0.6667, 0.4514], ["Ga", 0.8333, 1.0, 0.4514], ["Ga", 0.6667, 0.1667, 0.4514], ["Ga", 0.8333, 0.5, 0.4514], ["Ga", 0.0, 0.8333, 0.4514], ["Ga", 1.0, 0.3333, 0.4514], ["N", 0.0, 0.5, 0.4371], ["N", 0.1667, 0.8333, 0.4371], ["N", 0.0, 0.0, 0.4371], ["N", 0.1667, 0.3333, 0.4371], ["N", 0.3333, 0.6667, 0.4371], ["N", 0.3333, 0.1667, 0.4371], ["N", 0.5, 0.5, 0.4371], ["N", 0.6667, 0.8333, 0.4371], ["N", 0.5, 0.0, 0.4371], ["N", 0.6667, 0.3333, 0.4371], ["N", 0.8333, 0.6667, 0.4371], ["N", 0.8333, 0.1667, 0.4371], ["Ga", 0.0, 0.5, 0.3935], ["Ga", 0.1667, 0.8333, 0.3935], ["Ga", 0.0, 0.0, 0.3935], ["Ga", 0.1667, 0.3333, 0.3935], ["Ga", 0.3333, 0.6667, 0.3935], ["Ga", 0.3333, 0.1667, 0.3935], ["Ga", 0.5, 0.5, 0.3935], ["Ga", 0.6667, 0.8333, 0.3935], ["Ga", 0.5, 0.0, 0.3935], ["Ga", 0.6667, 0.3333, 0.3935], ["Ga", 0.8333, 0.6667, 0.3935], ["Ga", 0.8333, 0.1667, 0.3935], ["N", 0.1667, 0.6667, 0.3793], ["N", 0.3333, 1.0, 0.3793], ["N", 0.1667, 0.1667, 0.3793], ["N", 0.3333, 0.5, 0.3793], ["N", 0.5, 0.8333, 0.3793], ["N", 0.5, 0.3333, 0.3793], ["N", 0.6667, 0.6667, 0.3793], ["N", 0.8333, 1.0, 0.3793], ["N", 0.6667, 0.1667, 0.3793], ["N", 0.8333, 0.5, 0.3793], ["N", 0.0, 0.8333, 0.3793], ["N", 1.0, 0.3333, 0.3793], ["H", 0.3333, 1.0, 0.3566], ["H", 0.1667, 0.1667, 0.3566], ["H", 0.3333, 0.5, 0.3566], ["H", 0.5, 0.8333, 0.3566], ["H", 0.6667, 0.6667, 0.3566], ["H", 0.6667, 0.1667, 0.3566], ["H", 0.8333, 0.5, 0.3566], ["H", 0.0, 0.8333, 0.3566], ["H", 1.0, 0.3333, 0.3566], ["Ga", 0.0067, 0.5124, 0.0002], ["Ga", 0.1732, 0.8425, 0.0013], ["Ga", 0.0063, 0.0088, 0.999], ["Ga", 0.1717, 0.3446, 0.9981], ["Ga", 0.3388, 0.6766, 0.0007], ["Ga", 0.3393, 0.1764, 0.0002], ["Ga", 0.5065, 0.5114, 0.0007], ["Ga", 0.673, 0.8426, 0.9998], ["Ga", 0.5118, 0.0135, 0.0002], ["Ga", 0.6756, 0.3416, 0.0007], ["Ga", 0.8392, 0.6751, 0.0], ["Ga", 0.8415, 0.1791, 0.9985], ["N", 0.1737, 0.6767, 0.0152], ["N", 0.3423, 0.0108, 0.0142], ["N", 0.1713, 0.177, 0.0135], ["N", 0.3378, 0.5081, 0.0137], ["N", 0.507, 0.8433, 0.0142], ["N", 0.5077, 0.3438, 0.0141], ["N", 0.6727, 0.6759, 0.0146], ["N", 0.8406, 0.0111, 0.0133], ["N", 0.6764, 0.1759, 0.0147], ["N", 0.8387, 0.5092, 0.0146], ["N", 0.0062, 0.843, 0.0141], ["N", 0.0064, 0.3428, 0.0137], ["Ga", 0.1673, 0.6676, 0.0581], ["Ga", 0.3348, 0.0015, 0.0577], ["Ga", 0.1669, 0.1682, 0.0572], ["Ga", 0.3333, 0.5004, 0.0575], ["Ga", 0.5011, 0.8347, 0.0576], ["Ga", 0.5012, 0.3348, 0.0576], ["Ga", 0.6676, 0.6679, 0.0578], ["Ga", 0.8345, 0.0019, 0.0571], ["Ga", 0.6683, 0.1677, 0.0579], ["Ga", 0.8341, 0.5013, 0.0578], ["Ga", 0.0006, 0.8347, 0.0576], ["Ga", 0.0008, 0.3342, 0.0572], ["N", 0.0, 0.5, 0.0721], ["N", 0.1667, 0.8333, 0.0721], ["N", 0.0, 0.0, 0.0721], ["N", 0.1667, 0.3333, 0.0721], ["N", 0.3333, 0.6667, 0.0721], ["N", 0.3333, 0.1667, 0.0721], ["N", 0.5, 0.5, 0.0721], ["N", 0.6667, 0.8333, 0.0721], ["N", 0.5, 0.0, 0.0721], ["N", 0.6667, 0.3333, 0.0721], ["N", 0.8333, 0.6667, 0.0721], ["N", 0.8333, 0.1667, 0.0721], ["Ga", 0.0, 0.5, 0.1157], ["Ga", 0.1667, 0.8333, 0.1157], ["Ga", 0.0, 0.0, 0.1157], ["Ga", 0.1667, 0.3333, 0.1157], ["Ga", 0.3333, 0.6667, 0.1157], ["Ga", 0.3333, 0.1667, 0.1157], ["Ga", 0.5, 0.5, 0.1157], ["Ga", 0.6667, 0.8333, 0.1157], ["Ga", 0.5, 0.0, 0.1157], ["Ga", 0.6667, 0.3333, 0.1157], ["Ga", 0.8333, 0.6667, 0.1157], ["Ga", 0.8333, 0.1667, 0.1157], ["N", 0.1667, 0.6667, 0.13], ["N", 0.3333, 1.0, 0.13], ["N", 0.1667, 0.1667, 0.13], ["N", 0.3333, 0.5, 0.13], ["N", 0.5, 0.8333, 0.13], ["N", 0.5, 0.3333, 0.13], ["N", 0.6667, 0.6667, 0.13], ["N", 0.8333, 1.0, 0.13], ["N", 0.6667, 0.1667, 0.13], ["N", 0.8333, 0.5, 0.13], ["N", 0.0, 0.8333, 0.13], ["N", 1.0, 0.3333, 0.13], ["Ga", 0.1667, 0.6667, 0.1735], ["Ga", 0.3333, 1.0, 0.1735], ["Ga", 0.1667, 0.1667, 0.1735], ["Ga", 0.3333, 0.5, 0.1735], ["Ga", 0.5, 0.8333, 0.1735], ["Ga", 0.5, 0.3333, 0.1735], ["Ga", 0.6667, 0.6667, 0.1735], ["Ga", 0.8333, 1.0, 0.1735], ["Ga", 0.6667, 0.1667, 0.1735], ["Ga", 0.8333, 0.5, 0.1735], ["Ga", 0.0, 0.8333, 0.1735], ["Ga", 1.0, 0.3333, 0.1735], ["N", 0.0, 0.5, 0.1878], ["N", 0.1667, 0.8333, 0.1878], ["N", 0.0, 0.0, 0.1878], ["N", 0.1667, 0.3333, 0.1878], ["N", 0.3333, 0.6667, 0.1878], ["N", 0.3333, 0.1667, 0.1878], ["N", 0.5, 0.5, 0.1878], ["N", 0.6667, 0.8333, 0.1878], ["N", 0.5, 0.0, 0.1878], ["N", 0.6667, 0.3333, 0.1878], ["N", 0.8333, 0.6667, 0.1878], ["N", 0.8333, 0.1667, 0.1878], ["Ga", 0.0, 0.5, 0.2314], ["Ga", 0.1667, 0.8333, 0.2314], ["Ga", 0.0, 0.0, 0.2314], ["Ga", 0.1667, 0.3333, 0.2314], ["Ga", 0.3333, 0.6667, 0.2314], ["Ga", 0.3333, 0.1667, 0.2314], ["Ga", 0.5, 0.5, 0.2314], ["Ga", 0.6667, 0.8333, 0.2314], ["Ga", 0.5, 0.0, 0.2314], ["Ga", 0.6667, 0.3333, 0.2314], ["Ga", 0.8333, 0.6667, 0.2314], ["Ga", 0.8333, 0.1667, 0.2314], ["N", 0.1667, 0.6667, 0.2456], ["N", 0.3333, 1.0, 0.2456], ["N", 0.1667, 0.1667, 0.2456], ["N", 0.3333, 0.5, 0.2456], ["N", 0.5, 0.8333, 0.2456], ["N", 0.5, 0.3333, 0.2456], ["N", 0.6667, 0.6667, 0.2456], ["N", 0.8333, 1.0, 0.2456], ["N", 0.6667, 0.1667, 0.2456], ["N", 0.8333, 0.5, 0.2456], ["N", 0.0, 0.8333, 0.2456], ["N", 1.0, 0.3333, 0.2456], ["H", 0.3333, 1.0, 0.2684], ["H", 0.1667, 0.1667, 0.2684], ["H", 0.3333, 0.5, 0.2684], ["H", 0.5, 0.8333, 0.2684], ["H", 0.6667, 0.6667, 0.2684], ["H", 0.6667, 0.1667, 0.2684], ["H", 0.8333, 0.5, 0.2684], ["H", 0.0, 0.8333, 0.2684], ["H", 1.0, 0.3333, 0.2684], ["O", 0.8279, 0.0153, 0.7757], ["Lu", 0.8942, 0.8726, 0.7608], ["Sc", 0.8403, 0.5088, 0.8787], ["O", 0.9903, 0.981, 0.6662], ["O", 0.9514, 0.1545, 0.7213], ["O", 0.1863, 0.2748, 0.7782], ["O", 0.4139, 0.4583, 0.8411], ["O", 0.0332, 0.3505, 0.838], ["O", 0.6915, 0.8497, 0.9591], ["O", 0.004, 0.6348, 0.718], ["O", 0.5002, 0.1593, 0.7196], ["Sc", 0.3844, 0.0531, 0.8737], ["O", 0.1799, 0.5154, 0.901], ["Sc", 0.2148, 0.1387, 0.7527], ["O", 0.9398, 0.2971, 0.7803], ["O", 0.1008, 0.5814, 0.7816], ["O", 0.3583, 0.3706, 0.9048], ["O", 0.6226, 0.816, 0.8468], ["O", 0.6783, 0.5307, 0.9039], ["Sc", 0.6865, 0.691, 0.9354], ["Lu", 0.8265, 0.9771, 0.6928], ["O", 0.3913, 0.1732, 0.7731], ["O", 0.0162, 0.0208, 0.9571], ["O", 0.9874, 0.4825, 0.6666], ["Lu", 0.2291, 0.4366, 0.86], ["Sc", 0.1582, 0.6549, 0.6912], ["O", 0.1547, 0.8061, 0.6649], ["Sc", 0.0696, 0.0399, 0.8707], ["O", 0.6992, 0.045, 0.9009], ["Sc", 0.7312, 0.5741, 0.8016], ["O", 0.3602, 0.8664, 0.8985], ["O", 0.9965, 0.619, 0.8398], ["O", 0.3452, 0.2065, 0.96], ["Sc", 0.5887, 0.3177, 0.7572], ["O", 0.808, 0.2969, 0.7163], ["O", 0.7977, 0.6322, 0.6668], ["Lu", 0.31, 0.4556, 0.6924], ["Sc", 0.6747, 0.1887, 0.9303], ["O", 0.7063, 0.7455, 0.7896], ["O", 0.6466, 0.308, 0.6666], ["O", 0.8501, 0.8465, 0.9079], ["O", 0.0075, 0.16, 0.8977], ["O", 0.9311, 0.7121, 0.7808], ["O", 0.2521, 0.8574, 0.7846], ["Lu", 0.0731, 0.8497, 0.8169], ["O", 0.016, 0.5264, 0.9603], ["O", 0.7857, 0.3415, 0.8481], ["O", 0.2841, 0.648, 0.8438], ["O", 0.545, 0.7058, 0.9036], ["Sc", 0.799, 0.1555, 0.7508], ["O", 0.8498, 0.1955, 0.956], ["Lu", 0.8221, 0.4854, 0.6951], ["O", 0.165, 0.1972, 0.8417], ["Sc", 0.0167, 0.4, 0.9338], ["Sc", 0.3552, 0.8639, 0.9428], ["O", 0.4816, 0.6398, 0.7159], ["O", 0.182, 0.0277, 0.9042], ["O", 0.5011, 0.9728, 0.6659], ["Sc", 0.9814, 0.3067, 0.691], ["O", 0.1743, 0.3639, 0.9557], ["O", 0.843, 0.6928, 0.9594], ["Lu", 0.52, 0.6395, 0.763], ["Sc", 0.0935, 0.7325, 0.755], ["Lu", 0.3535, 0.2982, 0.8091], ["O", 0.3244, 0.1419, 0.6649], ["Sc", 0.3023, 0.7051, 0.8012], ["O", 0.5417, 0.4603, 0.7799], ["O", 0.1887, 0.8572, 0.9601], ["O", 0.3272, 0.556, 0.782], ["O", 0.6465, 0.8068, 0.6676], ["O", 0.9275, 0.8871, 0.8445], ["O", 0.6242, 0.139, 0.7733], ["O", 0.3241, 0.6515, 0.6673], ["O", 0.7125, 0.5561, 0.8465], ["O", 0.3088, 0.2825, 0.7175], ["Lu", 0.5255, 0.357, 0.937], ["O", 0.5112, 0.0067, 0.8504], ["Lu", 0.1549, 0.9713, 0.6871], ["Sc", 0.4695, 0.2914, 0.6923], ["O", 0.2045, 0.912, 0.854], ["Lu", 0.7384, 0.7419, 0.8678], ["Lu", 0.019, 0.8247, 0.9317], ["O", 0.6713, 0.3267, 0.9598], ["Lu", 0.8395, 0.0161, 0.9318], ["O", 0.4583, 0.2211, 0.8406], ["Lu", 0.1369, 0.4262, 0.7602], ["Lu", 0.6251, 0.1847, 0.8212], ["Sc", 0.6731, 0.9065, 0.8069], ["Lu", 0.9979, 0.1603, 0.8069], ["O", 0.8161, 0.1474, 0.6661], ["O", 0.636, 0.4598, 0.7186], ["O", 0.5159, 0.5312, 0.9585], ["Sc", 0.5397, 0.8761, 0.8783], ["O", 0.139, 0.3207, 0.6646], ["Sc", 0.4795, 0.8151, 0.6943], ["O", 0.8504, 0.3475, 0.9051], ["O", 0.5254, 0.0251, 0.9585], ["O", 0.1112, 0.941, 0.7336], ["Sc", 0.6526, 0.642, 0.6931], ["Lu", 0.8615, 0.2134, 0.8697], ["Lu", 0.1705, 0.711, 0.8728], ["O", 0.6366, 0.9877, 0.7184], ["O", 0.5272, 0.216, 0.903], ["Lu", 0.5168, 0.3957, 0.8704], ["O", 0.0734, 0.0115, 0.7891], ["O", 0.1454, 0.4726, 0.7143], ["Sc", 0.9406, 0.4459, 0.8128], ["O", 0.7819, 0.098, 0.8288], ["O", 0.3122, 0.8023, 0.7206], ["O", 0.4859, 0.4709, 0.6669], ["O", 0.3498, 0.696, 0.9595], ["O", 0.781, 0.8002, 0.7204], ["Lu", 0.1875, 0.1921, 0.9314], ["Sc", 0.6386, 0.1401, 0.6905], ["Lu", 0.4335, 0.9757, 0.7543], ["O", 0.9966, 0.6697, 0.9002], ["O", 0.7453, 0.4034, 0.7913], ["O", 0.4983, 0.8336, 0.7813], ["Lu", 0.3586, 0.5525, 0.9287]]}, "definitions": "The barrier for holes is the channel's valence edge less the insulator's, and that for electrons is the insulator's conduction edge less the channel's. By our own rule, the glass's valence edge passes over one filled level for every 20 anions, which in oxides usually puts it 0.2 to 0.7 eV under the highest, and with nitrogen can put it further. Its conduction edge passes over up to as many empty levels that are spread over fewer than ten atoms.", "notes_on_the_results": {"known_limit": "Against 12 measured cases on GaN and SiC, ten of this method's conduction edges were within about 0.8 eV, as often high as low. MgO's was about 3 eV too low, and that of an oxide of Al and Ti 1.5 eV too high. So a change in the barrier for electrons between insulators was no better than predicting none. "}, "run_times": ["r²SCAN and HSE06 on the channel's crystal (4 atoms): 11 s on 16 vCPUs (Intel Xeon).", "melt, quench and vibrations of the glass with PET-MAD, 6 runs (105 atoms): 1,645 to 2,265 s each on 4 vCPUs (AMD EPYC).", "r²SCAN relaxation of the glass in the DFT code, 6 runs (105 atoms): 235 to 772 s each on 16 vCPUs (AMD EPYC, Intel Xeon).", "levels of the glass in the DFT code, once with HSE06 and twice with dielectric-dependent PBE0, 6 runs (105 atoms): 438 to 767 s each on 16 vCPUs (AMD EPYC, Intel Xeon).", "melt and quench of the insulator on the channel with PET-MAD, 10 runs (287 atoms): 771 to 1,441 s each on 16 vCPUs (AMD EPYC, Intel Xeon).", "r²SCAN relaxation of the stack in the DFT code, 10 runs (377 atoms): 451 to 711 s each on 16 vCPUs (AMD EPYC, Intel Xeon)."]}